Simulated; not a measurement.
{"formula": "CuIn5S8", "space_group": "P-42m", "property": "relaxed structure and formation energy", "method": {"name": "r²SCAN", "program": "dft", "known_error": "On compounds other than oxides and halides in our tests, it missed measured formation enthalpies by 0.06 eV per atom and volumes by 1.6% on average. Its competing phases and elements may have used any of our builds. Put on one zero, their energies agreed within 0.13 meV per atom in nine of ten, but about one magnetic run in fifty ended in another state."}, "notes": ["A learned potential took the relaxation's first steps, and DFT finished it. No distortion of lower symmetry was looked for, except any that an order of spins or orbitals brings, so the crystal may be unstable against one.", "The hull is built from a list of measured and predicted phases of these elements, in the same method. Most of those were relaxed by a learned potential and then loosely by DFT, which in a few left the potential's cell as it was.", "In our tests the cohesive energies of 22 transition metals missed by 0.4 eV per atom on average, and a compound carries its elements' errors in proportion.", "A label such as In1 counts that element's sites, in the structure's order.", "The formation energy is relative to fcc Cu, tetragonal In and orthorhombic S₈.", "r²SCAN puts Cu's and Ag's filled d levels too high, so such a compound's gap is typically 0.6 to 1.1 eV too narrow, and can close."], "structure": {"cell": {"a": 5.606, "c": 11.099}, "sites": [["Cu", "1a", 0, 0, 0], ["In", "1b", 0.5, 0.5, 0.5], ["In", "4m", 0, 0.5, 0.2366], ["S", "4n", 0.2365, 0.2365, 0.3796], ["S", "4n", 0.2488, 0.2488, 0.8915]], "relaxed_in": "r²SCAN", "before_relaxation": {"source": "a guess, made by putting other elements into another crystal's structure, and relaxing or resizing it with learned potentials", "space_group": "P-42m", "cell": {"a": 5.589, "c": 11.138}, "sites": [["Cu", "1a", 0, 0, 0], ["In", "1b", 0.5, 0.5, 0.5], ["In", "4m", 0, 0.5, 0.237], ["S", "4n", 0.2359, 0.2359, 0.3796], ["S", "4n", 0.2502, 0.2502, 0.8908]]}}, "values": {"formation_energy_eV_per_atom": -0.699, "energy_above_hull_meV_per_atom": 38, "cohesive_energy_eV_per_atom": 3.52, "band_gap_eV": 0.72, "gap_is_direct": false, "least_direct_gap_eV": 0.75, "density_g_per_cm3": 4.26, "volume_Å3_per_atom": 24.92, "magnetic_order": "none", "dimensions_of_bonding": 3, "is_polar": false, "nearest_neighbours_Å": {"Cu–S": 2.31, "In–S": 2.44}, "neighbours": {"Cu": "4 S at 2.31 Å [CuS₄ tetrahedron, angles 106 to 117°]", "In1": "4 S at 2.48 Å [InS₄ tetrahedron, angles 107 to 115°]", "In2": "4 S (2 at 2.44 and 2 at 2.54 Å) [InS₄ tetrahedron, angles 103 to 114°]", "S1": "3 In (1 at 2.48 and 2 at 2.54 Å)", "S2": "1 Cu at 2.31 Å and 2 In at 2.44 Å"}, "shortest_distances_of_other_pairs_Å": {"Cu–In": 3.84, "In–In": 3.96}, "lowest_mixture_of_other_formulas": [{"formula": "In2S3", "space_group": "I4_1/amd", "share_of_atoms": 0.714, "formation_energy_eV_per_atom": -0.767, "structure_is_from": "the Materials Project"}, {"formula": "CuInS2", "space_group": "I-42d", "share_of_atoms": 0.286, "formation_energy_eV_per_atom": -0.64, "structure_is_from": "the Materials Project"}], "energy_above_that_mixture_meV_per_atom": 32}, "measured": ["Measured on CuIn5S8 (alloy, Fd-3m): band gap 1.5 eV (optical gap).", "Measured on CuIn5S8 (alloy, Fd-3m): band gap 1.3 eV (optical absorption).", "Measured on Cu0.5In2.5S4 (alloy, spinel, Fd-3m): density 4.85 g/cm³ (X-ray density).", "Measured on CuIn5S8 (alloy, Fd-3m): smallest direct gap 1.62 eV (300 K, photoresponse edge of a surface barrier)."], "notes_on_the_results": {"notes": ["Through its 4 S, Cu shares corners with 8 In. Through its 4 S, In1 shares corners with 8 In (In–S–In 108°). Through its 4 S, In2 shares corners with 2 Cu and 6 In (In–S–In 103 to 109°).", "The crystal lies 38 meV per atom above another structure of this formula, one from the Materials Project in space group F-43m. That structure has a formation energy of −0.738 eV per atom and 22.0 Å³ per atom, and is listed with 14 atoms in its primitive cell. On its own mesh of k-points, that structure's gap is 0.4 eV in r²SCAN (a full calculation, which looks between those k-points, may find it up to 1 eV narrower, or closed).", "The relaxed crystal is itself among the listed phases, one built by analogy with a form of CuIn₅Se₈.", "No moments survive from a start with parallel spins.", "The band gap is indirect, from A to Γ. The least direct gap lies at Γ."]}, "run_times": {"relaxation_and_ground_state": ["The learned potential PET-MAD, first guess at the structure, which DFT may not use (14 atoms): 14 s on 4 vCPUs (AMD EPYC).", "r²SCAN single point, 2 runs (14 atoms): 15 s (32 k-points, spin-polarised) and 16 s (128 k-points) on 4 vCPUs (AMD EPYC).", "r²SCAN relaxation (14 atoms, 75 k-points, 4 steps): 9 s on 16 vCPUs (AMD EPYC).", "r²SCAN single point with band energies (14 atoms, 64 k-points, bands at 63 k-points): 15 s on 16 vCPUs (AMD EPYC).", "r²SCAN single point with band energies (14 atoms, 64 k-points, bands at 21 k-points): 22 s on 4 vCPUs (Intel Xeon).", "Together these used 11 vCPU-minutes."]}}